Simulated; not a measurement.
{"formula": "La2Pt5Cu5", "space_group": "Pmmm", "property": "relaxed structure and formation energy", "method": {"name": "r²SCAN", "program": "our DFT code", "known_error": "On alloys and other crystals with few anions or none in our tests, it missed measured formation enthalpies by 0.05 eV per atom and volumes by 1.5% on average. Its competing phases and elements may have used any of our builds. Put on one zero, their energies agreed within 0.13 meV per atom in nine of ten, but about one magnetic run in fifty ended in another state."}, "notes": ["A learned potential took the relaxation's first steps, and DFT finished it. No distortion of lower symmetry was looked for, except any that an order of spins or orbitals brings, so the crystal may be unstable against one.", "The values with spin–orbit coupling rest on a further run, with no atom moved. All the others leave it out. In our tests on six compounds, our DFT code and VASP differed by 0.01 eV per atom on average in the coupling's effect on the formation energy.", "The hull is built from a list of measured and predicted phases of these elements, in the same method. Most of those were relaxed by a learned potential and then loosely by DFT, which in a few left the potential's cell as it was.", "In our tests the cohesive energies of 22 transition metals missed by 0.4 eV per atom on average, and a compound carries its elements' errors in proportion.", "The states at the Fermi level are averaged over about 0.1 eV.", "A label such as La1 counts that element's sites, in the structure's order.", "The formation energy is relative to double hcp La, fcc Pt and fcc Cu."], "caution": "Some of these results are doubtful; see the notes after them.", "values": {"formation_energy_eV_per_atom": -0.688, "energy_above_hull_meV_per_atom": 2, "cohesive_energy_eV_per_atom": 5.33, "band_gap_eV": 0.0, "states_at_fermi_level_per_eV_per_atom": 0.41, "unenhanced_sommerfeld_coefficient_mJ_per_K2_per_mol_of_atoms": 0.97, "density_g_per_cm3": 12.84, "volume_Å3_per_atom": 16.93, "magnetic_order": "none", "formation_energy_with_spin_orbit_eV_per_atom": -0.672, "band_gap_with_spin_orbit_eV": 0.0, "states_at_fermi_level_with_spin_orbit_per_eV_per_atom": 0.43, "dimensions_of_bonding": 3, "is_polar": false, "nearest_neighbours_Å": {"Cu–Cu": 2.48, "Pt–Cu": 2.55, "La–Cu": 3.01}, "neighbours": {"La1": "10 Cu (2 at 3.01, 4 at 3.09 and 4 at 3.42 Å) and 8 Pt at 3.29 Å", "La2": "6 Cu (2 at 3.14 and 4 at 3.15 Å), 12 Pt (8 at 3.40 and 4 at 3.42 Å) and 2 La at 4.07 Å", "Pt1": "4 Cu at 2.55 Å, 4 Pt at 2.73 Å and 4 La at 3.42 Å [icosahedron]", "Pt2": "5 Cu (2 at 2.57, 1 at 2.58 and 2 at 2.59 Å), 3 Pt (1 at 2.73, 1 at 2.74 and 1 at 2.75 Å) and 4 La (2 at 3.29 and 2 at 3.40 Å) [icosahedron]", "Cu1": "4 Cu at 2.48 Å, 4 Pt at 2.58 Å and 4 La at 3.42 Å [icosahedron]", "Cu2": "6 Pt (2 at 2.55 and 4 at 2.59 Å), 3 La (1 at 3.01 and 2 at 3.15 Å) and 3 Cu (1 at 3.08 and 2 at 3.18 Å)", "Cu3": "5 Cu (2 at 2.48, 1 at 2.82 and 2 at 3.18 Å), 4 Pt at 2.57 Å and 3 La (2 at 3.09 and 1 at 3.14 Å)"}, "lowest_mixture_of_other_formulas": [{"formula": "LaPt2Cu3", "space_group": "Cmmm", "share_of_atoms": 0.5, "formation_energy_eV_per_atom": -0.632, "structure_is_by_analogy": true}, {"formula": "LaPt3Cu2", "space_group": "P6/mmm", "share_of_atoms": 0.5, "formation_energy_eV_per_atom": -0.747, "structure_is_by_analogy": true}], "energy_above_that_mixture_meV_per_atom": 2}, "structure": {"cell": {"a": 4.068, "b": 5.492, "c": 9.094}, "sites": [["La", "1a", 0, 0, 0], ["La", "1g", 0, 0.5, 0.5], ["Pt", "1d", 0.5, 0, 0.5], ["Pt", "4v", 0.5, 0.2503, 0.2407], ["Cu", "1f", 0.5, 0.5, 0], ["Cu", "2q", 0, 0, 0.3307], ["Cu", "2r", 0, 0.5, 0.1551]], "relaxed_in": "r²SCAN", "before_relaxation": {"source": "a guess, made by putting other elements into another crystal's structure, and relaxing or resizing it with learned potentials", "space_group": "Pmmm", "cell": {"a": 4.088, "b": 5.486, "c": 9.065}, "sites": [["La", "1a", 0, 0, 0], ["La", "1g", 0, 0.5, 0.5], ["Pt", "1d", 0.5, 0, 0.5], ["Pt", "4v", 0.5, 0.2515, 0.2406], ["Cu", "1f", 0.5, 0.5, 0], ["Cu", "2q", 0, 0, 0.3321], ["Cu", "2r", 0, 0.5, 0.1549]]}}, "notes_on_the_results": {"notes": ["Learned potentials relaxed some other structures of this formula and put them higher, and DFT didn't calculate them, so one may still be lower.", "The relaxed crystal is itself among the listed phases, one built by analogy with a form of La₂Cu₅Zn₅.", "No lower state came from starting with parallel spins."]}, "run_times": {"relaxation_and_ground_state": ["The learned potential PET-MAD, first guess at the structure, which DFT may not use (12 atoms): 12 s on 4 vCPUs (Intel Xeon).", "Our DFT code, r²SCAN single point, 5 runs (12 atoms): from 14 s (150 k-points, light settings) to 39 s (432 k-points) on 4 vCPUs, summing to 1.9 min.", "Our DFT code, r²SCAN relaxation (12 atoms, 180 k-points, 4 steps): 14 s on 16 vCPUs (AMD EPYC).", "Our DFT code, r²SCAN single point with band energies (12 atoms, 210 k-points, bands at 209 k-points): 16 s on 16 vCPUs (AMD EPYC).", "Our DFT code, r²SCAN single point with density of states (12 atoms, 108 k-points, 864-point k-mesh for the density of states): 14 s on 16 vCPUs (AMD EPYC).", "Our DFT code, r²SCAN+SOC single point with density of states (12 atoms, 108 k-points, 864-point k-mesh for the density of states): 54 s on 16 vCPUs (AMD EPYC).", "Together these used 35 vCPU-minutes."]}}